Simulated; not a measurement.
{"formula": "Mg4Pd2Ga5", "space_group": "P2/m", "property": "Bader charges", "method": {"name": "r²SCAN, with Bader's analysis of the density", "program": "our DFT code", "known_error": "In our tests on over 100 crystals, our DFT code's and VASP's mean charges of an element differed by 0.01 e in the median, and by about 0.3 e at most, in perchlorates, where our DFT code's match a calculation with all the electrons."}, "notes": ["Sites are numbered by element in the order of the structure's list, and are given only where an element's atoms differ by 0.05 e or more.", "A Bader charge is not an oxidation state: in a salt it's usually smaller, and in an alloy it also counts how the atoms share the space.", "Our own script averages the atoms' charges, and gives any maximum of the density on a bond between two like atoms of a non-metal or metalloid to those atoms.", "Electrons between the atoms, as in an electride, count as an atom's unless the density has a maximum there."], "structure": {"cell": {"a": 6.838, "b": 3.08, "c": 9.159, "beta": 94.27}, "sites": [["Mg", "2m", 0.2512, 0, 0.5501], ["Mg", "2m", 0.331, 0, 0.1142], ["Pd", "2n", 0.4288, 0.5, 0.3495], ["Ga", "1b", 0, 0.5, 0], ["Ga", "2n", 0.0556, 0.5, 0.3028], ["Ga", "2n", 0.306, 0.5, 0.8334]], "relaxed_in": "r²SCAN", "starting_structure": "a calculated one from the Alexandria database"}, "values": {"mean_charges_e": {"Mg": 1.57, "Pd": -1.51, "Ga": -0.65}, "charges_of_unlike_sites_e": {"Ga1": -0.7, "Ga2": -0.62, "Ga3": -0.66}, "mean_basin_volumes_Å3": {"Mg": 6.2, "Pd": 24.9, "Ga": 23.6}}, "ground_state": {"method": "r²SCAN", "program": "our DFT code", "energy_above_hull_meV_per_atom": 72, "magnetic_order": "none"}, "run_times": {"this_property": ["Our DFT code, r²SCAN single point with Bader charges (11 atoms, 440 k-points): 12 s on 16 vCPUs (AMD EPYC)."]}}